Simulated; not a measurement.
{"material": "amorphous SiO₂/largely crystalline HfO₂ with an oxide layer of 75% Ga and 25% Nd", "family": "dipole layers between amorphous silica and largely crystalline hafnia", "design": {"dopant": "Ga", "codopant": "Nd", "share": 25}, "added_cations_1e14_per_cm2": {"Ga": 5.44, "Nd": 1.81}, "method": "Learned potentials made this structure. NEP89 quenched the two films, and PET-MAD relaxed them, and then, with every mass set to 25 u, melted the middle of the stack at 5000 K, held it at 3200 K for 4.5 ps, cooled it to 1400 K in 9 ps and then to 100 K, and relaxed it. r²SCAN in our DFT code at 500 eV (PAW, Γ point, dipole correction) then relaxed it for up to 12 steps, towards 0.12 eV/Å. Atoms tagged 0 stayed where the potentials put them, and those tagged 2 moved as one body. The undoped stacks' and crystalline oxides' values were calculated beforehand in our DFT code, with the same PAW files. A threshold shift is the vacuum step of a blank, which is the same stack with a layer of HfO₂, less this stack's. The learned potential is poor for open 4f shells, so it melted La in place of Nd, and only the DFT relaxation tells the two apart. There Nd is trivalent, with its 4f electrons held in the core, so their levels are left out of the gap.", "check_against_measurements": "This method missed its check: for six elements, differences between mean shifts were 0.32 V off, where 0.25 was allowed and predicting no change gives 0.44. That supports a large change's direction, and not its size. The other quantities are unchecked. No measured shift was compared for Ga. No measured shift was compared for Nd.", "limits": "There is no silicon channel, gate metal or fixed charge, and the layer was put at the interface by hand. The potentials have no explicit long-range electrostatics. PET-MAD's energies favour large dipoles more than r²SCAN's do, so it probably exaggerates differences between layers. The slab's free faces can set its gap. The melt's height is fixed by an assumed volume for each oxide, which the added thickness mostly repeats.", "note": "This is one small glass. Its step scatters from glass to glass by 0.6 to 1.2 V, depending on the layer, so only the mean of many is a prediction. A state's shares are as our DFT code divides it among the atoms, and another division would give other shares.", "caution": "Some of these results are doubtful; see the notes after them.", "zero_of_the_shifts": "The blank only adds HfO₂ to HfO₂, which should shift nothing, yet its vacuum step lies 0.26 ± 0.05 V from that of the stack with no layer, for an unknown cause. So the zero of these shifts is unsure by about that much, and those from the blank were mostly more negative than the measured ones. This layer's mean shift is negative from the blank and positive from the stack with no layer, so the calculation doesn't show which way it moves a threshold.", "threshold_shift_of_all_cells_V": {"mean": -0.177, "standard_error": 0.075, "cells": 128, "mean_from_the_stack_with_no_layer": 0.088}, "r2SCAN": {"vacuum_step_hafnia_less_silica_eV": -1.574, "slab_gap_eV": 4.219, "highest_filled_state_shares": {"O": 0.93, "Si": 0.01, "Hf": 0.0, "Nd": 0.03, "Ga": 0.02}, "lowest_empty_state_shares": {"O": 0.39, "Si": 0.0, "Hf": 0.61, "Nd": 0.0, "Ga": 0.0}, "threshold_shift_V": -0.044, "largest_force_left_eV_per_angstrom": 0.411, "dopants": {"Ga": {"effective_coordination_number": 3.83, "oxygen_bond_angstrom": 1.856, "share_of_its_oxygens_on_Si": 0.42, "share_of_its_oxygens_on_Hf": 0.47}, "Nd": {"effective_coordination_number": 5.53, "oxygen_bond_angstrom": 2.355, "share_of_its_oxygens_on_Si": 0.33, "share_of_its_oxygens_on_Hf": 0.5}}, "Si_O_Si_bridges": 43, "oxygens_on_one_Si": 10, "O_O_bonds": 0}, "structure_from_the_learned_potentials": {"cell_angstrom": [10.5, 10.5, 29.0], "elements": "O O O O Si O Si O O O O O Si O O Si Si Si O Si Si O O O Si O Si O O Si O O O Si O O O O O Si Si O O Si O O O O O Si Si O O O O O O Si Si O Si O O O Si Si O O Si O O Si O O Hf Hf O O O O O O O O O Hf Hf O Hf O Hf Hf Hf Hf O O Hf O Hf O O O O O O O O Hf Hf O Hf Hf Hf O O O Hf O O O O O O Hf O Hf O O O O O O Hf Hf O O O Hf O O O O Hf Hf Nd Nd O Ga O Ga O O O Ga O O O O Ga Ga O O Ga O", "tags": "10110000110111101011100100001110110111110001000101110100000011100101001011211212112221121211122221221211121222221122222121121111121221211112221211111111111111111111", "positions_angstrom": [[4.23, 8.169, 10.415], [8.443, 6.073, 7.919], [4.898, 3.158, 11.823], [5.004, 10.413, 11.677], [9.724, 2.888, 8.4], [2.887, 0.908, 8.105], [4.263, 3.494, 7.073], [10.034, 6.24, 5.909], [0.687, 9.296, 10.266], [0.261, 0.198, 12.71], [4.219, 4.968, 6.406], [8.658, 6.233, 10.715], [3.711, 1.722, 9.232], [5.402, 5.784, 10.081], [0.951, 5.711, 12.466], [7.697, 0.242, 5.93], [3.441, 2.524, 12.022], [8.454, 5.959, 6.286], [7.051, 1.627, 11.118], [2.492, 5.375, 12.163], [6.112, 7.988, 13.817], [3.634, 6.554, 8.268], [2.22, 6.694, 6.103], [9.061, 3.159, 11.928], [1.938, 1.7, 7.018], [7.77, 4.581, 5.696], [6.352, 8.117, 6.19], [4.83, 7.526, 6.046], [7.07, 5.038, 12.497], [6.027, 0.501, 10.569], [7.566, 4.01, 9.898], [3.028, 2.708, 6.317], [8.916, 8.758, 9.01], [8.666, 5.287, 9.379], [8.655, 2.882, 7.213], [9.182, 1.917, 9.579], [4.618, 8.306, 13.119], [3.42, 5.821, 13.384], [2.997, 1.69, 10.679], [8.247, 2.628, 10.703], [7.491, 9.409, 8.573], [9.236, 10.458, 5.487], [0.541, 7.594, 8.004], [0.933, 9.456, 11.876], [6.641, 9.567, 5.458], [3.904, 3.24, 8.665], [10.012, 4.357, 9.035], [6.844, 9.761, 9.986], [6.643, 8.289, 7.773], [4.063, 6.634, 9.839], [8.062, 6.282, 12.307], [2.544, 9.424, 12.056], [7.672, 0.173, 7.564], [0.226, 8.209, 12.613], [0.144, 10.117, 7.771], [0.609, 8.67, 5.603], [5.844, 3.1, 6.902], [0.024, 8.908, 8.852], [0.727, 7.261, 6.404], [7.322, 1.73, 5.378], [0.297, 6.822, 13.435], [2.359, 3.756, 12.034], [2.866, 5.988, 10.727], [1.306, 0.767, 5.846], [0.179, 10.134, 6.141], [4.09, 9.059, 11.772], [0.671, 2.4, 7.819], [7.178, 7.626, 12.636], [3.73, 6.478, 6.67], [7.495, 7.1, 5.644], [5.188, 1.102, 9.335], [7.357, 3.101, 6.284], [5.079, 5.221, 19.975], [2.286, 8.778, 19.833], [7.448, 7.094, 23.194], [1.071, 3.751, 19.519], [10.104, 7.115, 17.899], [8.595, 1.845, 23.622], [0.598, 4.292, 14.864], [8.922, 3.596, 21.809], [7.56, 8.866, 19.532], [10.212, 8.814, 19.949], [3.345, 5.341, 23.619], [0.948, 3.592, 21.616], [0.908, 8.844, 23.574], [0.972, 10.47, 19.502], [8.812, 8.813, 17.874], [8.597, 8.843, 23.622], [6.538, 3.486, 19.426], [6.196, 3.597, 21.609], [3.677, 8.88, 18.302], [3.968, 1.777, 17.802], [1.015, 7.241, 19.399], [7.448, 3.595, 23.195], [3.351, 8.848, 23.618], [6.155, 8.846, 23.563], [4.787, 8.847, 22.089], [5.195, 3.528, 17.865], [10.039, 8.845, 22.1], [3.35, 1.845, 23.618], [7.594, 7.001, 17.812], [3.667, 3.595, 21.801], [2.232, 5.598, 19.381], [1.95, 7.968, 17.523], [5.072, 10.428, 18.0], [3.671, 7.095, 21.809], [7.427, 10.212, 17.213], [4.787, 1.847, 22.088], [7.45, 0.093, 23.195], [0.906, 1.846, 23.577], [10.038, 1.846, 22.101], [2.2, 3.593, 23.199], [6.446, 0.087, 19.489], [4.127, 8.646, 16.174], [8.92, 7.098, 21.804], [6.15, 5.346, 23.566], [2.2, 7.095, 23.199], [6.197, 7.093, 21.607], [0.949, 7.098, 21.615], [7.912, 3.804, 17.797], [3.67, 0.098, 21.802], [4.604, 0.966, 15.856], [2.595, 0.343, 18.355], [2.205, 0.094, 23.2], [2.527, 2.382, 16.29], [6.323, 7.089, 19.469], [9.742, 1.52, 15.059], [0.209, 1.899, 19.847], [5.053, 1.803, 19.857], [0.903, 5.349, 23.567], [6.586, 9.274, 14.654], [8.593, 5.348, 23.618], [4.784, 5.344, 22.091], [3.88, 5.084, 18.346], [6.154, 1.848, 23.562], [10.144, 10.405, 18.002], [10.233, 5.371, 19.934], [8.89, 5.464, 18.31], [5.038, 8.822, 19.966], [8.923, 0.095, 21.809], [0.949, 0.094, 21.619], [6.198, 0.094, 21.609], [3.702, 6.803, 15.111], [10.034, 5.348, 22.094], [0.266, 2.851, 13.271], [9.033, 1.833, 17.255], [9.816, 8.986, 15.728], [5.686, 9.912, 16.109], [7.607, 1.718, 19.36], [1.6, 4.012, 16.272], [2.982, 1.706, 13.338], [1.327, 7.152, 14.718], [7.542, 5.361, 19.79], [2.955, 1.015, 15.031], [2.807, 3.238, 18.741], [4.679, 6.993, 18.202], [0.224, 3.995, 17.68], [3.082, 5.326, 16.414], [1.074, 8.498, 16.023], [5.943, 4.506, 11.214], [1.672, 10.153, 15.187], [5.632, 6.762, 14.792], [10.346, 10.395, 14.575], [9.25, 6.302, 13.45]]}, "structure_after_r2SCAN": {"cell_angstrom": [10.5, 10.5, 29.0], "elements": "O O O O Si O Si O O O O O Si O O Si Si Si O Si Si O O O Si O Si O O Si O O O Si O O O O O Si Si O O Si O O O O O Si Si O O O O O O Si Si O Si O O O Si Si O O Si O O Si O O Hf Hf O O O O O O O O O Hf Hf O Hf O Hf Hf Hf Hf O O Hf O Hf O O O O O O O O Hf Hf O Hf Hf Hf O O O Hf O O O O O O Hf O Hf O O O O O O Hf Hf O O O Hf O O O O Hf Hf Nd Nd O Ga O Ga O O O Ga O O O O Ga Ga O O Ga O", "tags": "10110000110111101011100100001110110111110001000101110100000011100101001011211212112221121211122221221211121222221122222121121111121221211112221211111111111111111111", "positions_angstrom": [[4.229, 8.231, 10.305], [8.443, 6.073, 7.919], [4.774, 3.322, 11.702], [4.986, 10.446, 11.643], [9.724, 2.888, 8.4], [2.887, 0.908, 8.105], [4.263, 3.494, 7.073], [10.034, 6.24, 5.909], [0.729, 9.259, 10.241], [0.325, 0.318, 12.533], [4.219, 4.968, 6.406], [8.736, 6.217, 10.663], [3.72, 1.723, 9.205], [5.614, 5.949, 9.986], [1.05, 6.093, 12.099], [7.697, 0.242, 5.93], [3.339, 2.642, 11.903], [8.454, 5.959, 6.286], [6.998, 1.689, 11.099], [2.489, 5.4, 12.004], [6.231, 7.948, 13.635], [3.634, 6.554, 8.268], [2.22, 6.694, 6.103], [9.025, 3.21, 11.887], [1.938, 1.7, 7.018], [7.77, 4.581, 5.696], [6.352, 8.117, 6.19], [4.83, 7.526, 6.046], [7.091, 5.051, 12.433], [6.025, 0.526, 10.544], [7.552, 4.026, 9.841], [3.028, 2.708, 6.317], [8.918, 8.764, 9.018], [8.674, 5.279, 9.348], [8.655, 2.882, 7.213], [9.161, 1.922, 9.574], [4.719, 8.27, 12.966], [3.452, 5.76, 13.222], [2.971, 1.7, 10.624], [8.214, 2.663, 10.671], [7.491, 9.409, 8.573], [9.236, 10.458, 5.487], [0.541, 7.594, 8.004], [0.96, 9.497, 11.828], [6.641, 9.567, 5.458], [3.904, 3.24, 8.665], [10.012, 4.357, 9.035], [6.859, 9.786, 9.99], [6.643, 8.289, 7.773], [4.195, 6.678, 9.767], [8.146, 6.24, 12.227], [2.568, 9.376, 12.038], [7.672, 0.173, 7.564], [0.156, 8.395, 12.7], [0.144, 10.117, 7.771], [0.609, 8.67, 5.603], [5.844, 3.1, 6.902], [0.024, 8.908, 8.852], [0.727, 7.261, 6.404], [7.322, 1.73, 5.378], [0.358, 6.894, 13.308], [2.172, 3.803, 11.868], [3.104, 5.854, 10.605], [1.306, 0.767, 5.846], [0.179, 10.134, 6.141], [4.11, 9.069, 11.687], [0.671, 2.4, 7.819], [7.303, 7.62, 12.475], [3.73, 6.478, 6.67], [7.495, 7.1, 5.644], [5.188, 1.091, 9.295], [7.357, 3.101, 6.284], [5.468, 5.206, 19.525], [2.669, 8.717, 19.406], [7.816, 7.051, 22.726], [1.467, 3.734, 19.08], [10.552, 7.055, 17.435], [8.963, 1.801, 23.154], [0.848, 4.339, 14.435], [9.29, 3.552, 21.341], [7.913, 8.777, 19.217], [10.573, 8.77, 19.475], [3.713, 5.297, 23.152], [1.316, 3.548, 21.148], [1.277, 8.8, 23.107], [1.448, 10.409, 19.065], [9.255, 8.794, 17.62], [8.965, 8.799, 23.154], [6.934, 3.484, 18.974], [6.564, 3.553, 21.142], [4.061, 8.845, 17.883], [4.347, 1.792, 17.404], [1.411, 7.162, 18.968], [7.816, 3.551, 22.728], [3.719, 8.804, 23.15], [6.523, 8.802, 23.095], [5.155, 8.803, 21.621], [5.563, 3.525, 17.397], [10.407, 8.802, 21.632], [3.718, 1.802, 23.15], [8.021, 7.024, 17.393], [4.035, 3.551, 21.333], [2.626, 5.541, 19.006], [2.389, 7.808, 17.117], [5.57, 10.367, 17.397], [4.039, 7.052, 21.341], [8.145, 10.433, 17.275], [5.155, 1.803, 21.621], [7.819, 0.05, 22.727], [1.274, 1.803, 23.109], [10.406, 1.802, 21.633], [2.568, 3.55, 22.731], [6.909, 0.08, 18.991], [4.2, 8.735, 15.73], [9.288, 7.054, 21.336], [6.518, 5.302, 23.098], [2.568, 7.051, 22.732], [6.565, 7.05, 21.14], [1.318, 7.054, 21.147], [8.302, 3.747, 17.389], [4.038, 0.054, 21.334], [4.676, 1.061, 15.379], [3.102, 0.283, 17.991], [2.573, 0.051, 22.733], [2.624, 2.345, 16.088], [6.711, 7.068, 19.005], [9.988, 1.5, 14.932], [0.591, 1.846, 19.3], [5.431, 1.722, 19.327], [1.271, 5.306, 23.099], [6.77, 9.271, 14.408], [8.961, 5.304, 23.151], [5.152, 5.301, 21.623], [4.258, 5.049, 17.927], [6.522, 1.804, 23.094], [10.82, 10.24, 17.491], [10.603, 5.344, 19.485], [9.272, 5.426, 17.835], [5.409, 8.816, 19.478], [9.291, 0.051, 21.342], [1.317, 0.05, 21.152], [6.566, 0.05, 21.141], [3.772, 6.813, 14.875], [10.402, 5.304, 21.627], [0.297, 2.737, 13.064], [9.538, 1.774, 17.178], [9.913, 8.894, 15.493], [5.578, 9.981, 15.518], [8.022, 1.79, 19.166], [1.847, 4.027, 15.836], [2.848, 1.837, 13.205], [1.456, 7.132, 14.537], [7.932, 5.348, 19.327], [2.911, 1.002, 14.82], [3.231, 3.202, 18.417], [5.066, 6.955, 17.69], [0.553, 4.013, 17.286], [3.31, 5.239, 16.083], [1.202, 8.463, 15.86], [5.937, 4.598, 11.139], [1.754, 10.07, 14.905], [5.736, 6.745, 14.602], [10.406, 10.321, 14.384], [9.352, 6.263, 13.343]]}, "notes_on_the_results": {"known_limit": "Where our DFT code holds a lanthanide's 4f shell in the core, it uses pslibrary's PAW files with an added f projector. That projector was set by agreement with VASP, so a repeat in VASP isn't wholly independent. "}, "run_times": ["melt and quench of 2 cells with the learned potential PET-MAD, 64 runs (164 atoms): 2,640 to 5,559 s each on 4 vCPUs (AMD EPYC, Intel Xeon).", "r²SCAN relaxation in our DFT code, 128 runs (164 atoms): 117 to 1,167 s each on 16 vCPUs (AMD EPYC, Intel Xeon).", "HSE06 single point in our DFT code, 4 runs (164 atoms): 481 to 775 s each on 16 vCPUs (AMD EPYC, Intel Xeon)."]}